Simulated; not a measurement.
{"property": "core-level binding energies and their shifts (XPS)", "surface": "bare Rh(111)", "species": "InCl3 (indium trichloride), adsorbed whole. Its In is bonded to 3 Rh of the surface; 3 of its Cl are each bonded to 1 Rh of the surface.", "structure_from": "r²SCAN+rVV10 in our DFT code relaxed it, after a search with a learned potential. It's the lowest structure found in which the adsorbate stays whole, but the search also met a lower product of a reaction. In that functional it lies at -3.03 eV from the clean slab and the free adsorbate.", "series": ["Core levels after adsorption of the compounds MCl3 on bare Rh(111), changing the central atom M", "Core levels after adsorption of InCl3 on the close-packed faces of bare metals, changing the metal"], "slab": "The slab was cut from the bulk crystal, with 4 atomic layers. The lowest 2 are held at the bulk's places. Here its cell has 64 Rh, In and 3 Cl in all, on 0.99 nm², which makes 1.01 of the added species per nm².", "definition": "A binding energy is the energy that takes one electron out of that atom's core shell, with the other electrons relaxed and the nuclei held, as in the main line of an X-ray photoelectron spectrum (XPS). It counts from the Fermi level. For a shift from a gas, the clean face's work function is added. A shift is this line less the other, so that a positive one is a higher binding energy. Its initial-state part is the change in the depth of the shell's Kohn–Sham level without a hole, and its final-state part is the rest, which is negative where the hole is better screened. Satellites, multiplets and vibrations are left out.", "method": "Plane-wave PAW DFT in VASP 6.6.1, in r²SCAN, RPBE and PBEsol, all on that one structure, with a cutoff of 450 eV, real-space projectors, Gaussian smearing of 0.15 eV, a Γ-centred 3×3 mesh, and the Coulomb kernel cut off across the vacuum. The PAW files are Rh, In_d and Cl_GW. Each energy is the difference of two self-consistent total energies, with and without the hole (ΔSCF). The hole is spherical and has no spin, and the rest of the core is frozen. The runs have no spin. The electron goes to the Fermi level. Our own classical correction, for a charge and its mirror image with the calculated dipole, takes out the repulsion of the hole's periodic images. Charges are Bader's, from critic2, and count the hole's own. They're only a rough guide to a shift, since a hole makes its atom's basin swell, and the border between two atoms of one element moves easily. So a species' gain of Bader electrons overstates what the hole draws from the slab, most of all where its atom is bonded to the surface. A bond here is a distance within about 0.4 Å of the sum of two covalent radii.", "scale": "The calculation gives only differences, so each functional is made to match one measured line of each element, which no shift depends on: In 3d5/2 at 443.9 eV from the Fermi level in indium (as given by the X-Ray Data Booklet); Cl 2p3/2 at 207.39 eV in HCl gas (as given by Beach, 1985); Rh 3d5/2 at 307.2 eV from the Fermi level in rhodium (as given by the X-Ray Data Booklet).", "known_errors": "Our lab check was on faces of metals, clean and with atoms or small molecules. r²SCAN missed 19 measured shifts of the substrate's own top atoms by 0.07 eV on average, or 20% of their mean size (RPBE by 0.06 eV and PBEsol by 0.06 eV), and by 0.1 at most, and had the right sign in 15 of the 15 of 0.2 eV or more. It missed 34 binding energies by 0.20 eV on average, or 0.05% (RPBE by 0.26 eV and PBEsol by 0.27 eV), and by 0.7 at most. In a change of those from one species or surface to another it missed by 0.29 eV, or 23% of the changes' mean size. That met our own marks. It had no case like this one, with such a species on this sort of substrate, so these values' errors may be larger. The scale of In is set in a metallic crystal, and carries over to other materials less well. On such scales r²SCAN's binding energies of gases were off from measurements by -0.1 to +0.1 eV for Sn, -1.2 to -0.3 eV for Ti, -1.1 to -0.3 eV for Cr, +0.3 to +0.4 eV for Fe and +0.2 to +0.9 eV for Co (at most 0.3%), and no other element was tested. A distance between such a line and another element's has that error too, and shifts between like compounds should be surer. On the molecules by which we chose the PAW files, r²SCAN's shifts differed on average from those of all-electron PySCF, whose whole core relaxes, by 0.04 eV for In (2%; 3 molecules; 0.08 eV in the final-state part alone) and 0.09 eV for Cl (3%; 7 molecules; 0.03 eV in the final-state part alone). No all-electron calculation has tested the frozen core of Rh. In tests on Al, Cu or Ru, a line moved by 0.02 eV on average and 0.07 at most with the holes twice as far apart, at the same coverage (6 holes, in PBEsol); by 0.01 eV on average and 0.02 at most with a finer k-mesh (6 holes, in PBEsol); by 0.04 eV on average and 0.14 at most with a cutoff of 600 eV and exact projectors (6 holes, in r²SCAN). At the top of a tall species the holes' distance moved one by 0.11 eV. No thicker slab of a metal was tested. No shift of a surface species from a free molecule was checked against measurements, and such a one also has the error of the face's vacuum level. The lines are for this coverage, and include the field of the species in the other cells. In three PBEsol tests outside metals, a quarter of the coverage moved a line by 0.14 to 0.37 eV, or 14 to 27% of the species' change to the vacuum level. A line also depends on its structure: bonds 0.02 Å shorter moved one molecule's Hf 4f by 0.22 eV.", "substrate": {"about": "Its own lines are of a hole in a supercell of 64 atoms of the bulk crystal, at the slab's calculated lattice. The scales' crystals have lattices of their own, so even a pure metal's line can differ a little from the one that sets its scale.", "binding_energy_eV": {"Rh 3d5/2": {"r²SCAN": 307.22, "RPBE": 307.22, "PBEsol": 307.22}}, "clean_face's_work_function_eV": {"r²SCAN": 5.14, "RPBE": 4.97, "PBEsol": 5.29}, "work_function_with_the_species_in_r²SCAN_eV": 5.24}, "lines": [{"line": "In 3d5/2", "atom": "In1", "which_is": "In in InCl3, bonded to 3 Cl, and to 3 Rh of the surface", "atoms_like_it_with_itself": 1, "bond_lengths_ang": {"Cl": [2.66, 2.66, 2.66], "surface Rh": [2.7, 2.7, 2.7]}, "height_over_the_clean_face's_outermost_heavy_atom_ang": 2.1, "binding_energy_eV": {"r²SCAN": 443.98, "RPBE": 443.9, "PBEsol": 443.88}, "shifts": [{"from": "free InCl3's In bonded to 3 Cl", "eV": {"r²SCAN": -4.18, "RPBE": -4.19, "PBEsol": -3.99}, "initial-state_part_in_r²SCAN_eV": -0.73, "final-state_part_in_r²SCAN_eV": -3.45}], "in_r²SCAN": {"bader_charge_without_and_with_the_hole_e": [1.13, 1.17], "species'_gain_of_bader_electrons_with_the_hole": 0.96, "correction_for_the_hole's_images_already_included_eV": 0.0}}, {"line": "Cl 2p3/2", "atom": "Cl2", "which_is": "Cl in InCl3, bonded to In, and to Rh of the surface", "atoms_like_it_with_itself": 3, "bond_lengths_ang": {"In": [2.66], "surface Rh": [2.44]}, "height_over_the_clean_face's_outermost_heavy_atom_ang": 2.5, "binding_energy_eV": {"r²SCAN": 197.68, "RPBE": 197.72, "PBEsol": 197.73}, "shifts": [{"from": "free InCl3's Cl bonded to In", "eV": {"r²SCAN": -3.11, "RPBE": -3.14, "PBEsol": -2.94}, "initial-state_part_in_r²SCAN_eV": -0.03, "final-state_part_in_r²SCAN_eV": -3.08}], "in_r²SCAN": {"bader_charge_without_and_with_the_hole_e": [-0.52, -0.02], "species'_gain_of_bader_electrons_with_the_hole": 0.71, "correction_for_the_hole's_images_already_included_eV": -0.01}}, {"line": "Rh 3d5/2", "atom": "Rh3", "which_is": "surface Rh bonded to 9 Rh, and to In of the species", "atoms_like_it_with_itself": 3, "bond_lengths_ang": {"Rh": "2.59 to 2.78", "species In": [2.7]}, "height_over_the_clean_face's_outermost_heavy_atom_ang": -0.1, "binding_energy_eV": {"r²SCAN": 306.73, "RPBE": 306.73, "PBEsol": 306.73}, "shifts": [{"from": "the substrate's own line", "eV": {"r²SCAN": -0.49, "RPBE": -0.49, "PBEsol": -0.48}, "initial-state_part_in_r²SCAN_eV": -0.6, "final-state_part_in_r²SCAN_eV": 0.11}], "in_r²SCAN": {"bader_charge_without_and_with_the_hole_e": [-0.1, -0.2], "correction_for_the_hole's_images_already_included_eV": 0.0}}, {"line": "Rh 3d5/2", "atom": "Rh4", "which_is": "surface Rh bonded to 9 Rh, and to Cl of the species", "atoms_like_it_with_itself": 3, "bond_lengths_ang": {"Rh": "2.67 to 2.78", "species Cl": [2.44]}, "height_over_the_clean_face's_outermost_heavy_atom_ang": 0.2, "binding_energy_eV": {"r²SCAN": 306.99, "RPBE": 306.97, "PBEsol": 306.98}, "shifts": [{"from": "the substrate's own line", "eV": {"r²SCAN": -0.23, "RPBE": -0.25, "PBEsol": -0.24}, "initial-state_part_in_r²SCAN_eV": -0.34, "final-state_part_in_r²SCAN_eV": 0.11}], "in_r²SCAN": {"bader_charge_without_and_with_the_hole_e": [0.1, -0.03], "correction_for_the_hole's_images_already_included_eV": 0.0}}], "agreement_of_the_functionals": {"shifts_whose_sign_they_agree_on": 4, "shifts_whose_sign_they_disagree_on": 0, "their_mean_span": "0.11 eV, or 5% of the shifts' mean size"}, "clean_face's_top_atoms'_binding_energies_in_r²SCAN_eV": ["Rh bonded to 9 Rh, 0.0 Å deep: 306.79", "Rh bonded to 12 Rh, 2.2 Å deep: 307.41"], "structure": {"about": "In Å, with z along the outward normal. The atoms with lines are numbered, and the rest of the species and the slab's nearest atoms follow.", "cell_ang": [[10.714, 0.0, 0.0], [-5.357, 9.279, 0.0], [0.0, 0.0, 20.0]], "atoms": ["In1 0.00 0.00 0.00", "Cl2 2.27 -1.31 0.43", "Rh3 -1.39 0.80 -2.17", "Rh4 0.00 3.08 -1.96", "Cl -0.01 2.62 0.44", "Cl -2.28 -1.30 0.43", "Rh 2.67 -1.54 -1.96", "Rh -2.66 -1.54 -1.96", "Rh -2.67 1.54 -4.29", "Rh -1.33 -0.78 -4.27", "Rh 0.01 1.54 -4.27", "Rh -2.70 3.10 -2.12", "Rh -4.03 0.78 -2.12", "Rh 1.39 0.80 -2.17", "Rh 1.34 5.41 -2.11", "Rh 0.00 -1.60 -2.17", "Rh -1.34 5.41 -2.10", "Rh 2.70 3.09 -2.12", "Rh -1.32 3.86 -4.23", "Rh 1.33 3.86 -4.23"]}, "run_times": ["the ground state of a slab in VASP, in PBEsol and then RPBE and then r²SCAN (68 atoms): 3,069 s on 16 vCPUs (AMD EPYC).", "a core hole of a slab in VASP, in PBEsol and then RPBE and then r²SCAN, 4 runs (68 atoms): 1,324 to 3,364 s each on 16 vCPUs (AMD EPYC, Intel Xeon)."]}